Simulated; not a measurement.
{"material": "amorphous SiO₂/largely crystalline HfO₂ with an oxide layer of 50% La and 50% Ta", "family": "dipole layers between amorphous silica and largely crystalline hafnia", "design": {"dopant": "La", "codopant": "Ta", "share": 50}, "added_cations_1e14_per_cm2": {"La": 3.63, "Ta": 3.63}, "method": "Learned potentials made this structure. NEP89 quenched the two films, and PET-MAD relaxed them, and then, with every mass set to 25 u, melted the middle of the stack at 5000 K, held it at 3200 K for 4.5 ps, cooled it to 1400 K in 9 ps and then to 100 K, and relaxed it. r²SCAN at 500 eV (PAW, Γ point, dipole correction) then relaxed it for up to 12 steps, towards 0.12 eV/Å. Atoms tagged 0 stayed where the potentials put them, and those tagged 2 moved as one body. The undoped stacks' and crystalline oxides' values were calculated beforehand in the DFT code, with the same PAW files. A threshold shift is the vacuum step of a blank, which is the same stack with a layer of HfO₂, less this stack's.", "check_against_measurements": "This method missed its check: for six elements, differences between mean shifts were 0.32 V off, where 0.25 was allowed and predicting no change gives 0.44. That supports a large change's direction, and not its size. The other quantities are unchecked.", "limits": "There is no silicon channel, gate metal or fixed charge, and the layer was put at the interface by hand. The potentials have no explicit long-range electrostatics. PET-MAD's energies favour large dipoles more than r²SCAN's do, so it probably exaggerates differences between layers. The slab's free faces can set its gap. The melt's height is fixed by an assumed volume for each oxide, which the added thickness mostly repeats.", "note": "This is one small glass. Its step scatters from glass to glass by 0.6 to 1.2 V, depending on the layer, so only the mean of many is a prediction. A state's shares are as the DFT code divides it among the atoms, and another division would give other shares.", "zero_of_the_shifts": "The blank only adds HfO₂ to HfO₂, which should shift nothing, yet its vacuum step lies 0.26 ± 0.05 V from that of the stack with no layer, for an unknown cause. So the zero of these shifts is unsure by about that much, and those from the blank were mostly more negative than the measured ones.", "threshold_shift_of_all_cells_V": {"mean": -0.384, "standard_error": 0.066, "cells": 128, "mean_from_the_stack_with_no_layer": -0.119}, "r2SCAN": {"vacuum_step_hafnia_less_silica_eV": -1.768, "slab_gap_eV": 3.891, "highest_filled_state_shares": {"Si": 0.01, "O": 0.94, "Hf": 0.01, "Ta": 0.01, "La": 0.02}, "lowest_empty_state_shares": {"Si": 0.01, "O": 0.33, "Hf": 0.1, "Ta": 0.52, "La": 0.03}, "threshold_shift_V": -0.016, "largest_force_left_eV_per_angstrom": 0.788, "dopants": {"La": {"effective_coordination_number": 5.88, "oxygen_bond_angstrom": 2.457, "share_of_its_oxygens_on_Si": 0.41, "share_of_its_oxygens_on_Hf": 0.64}, "Ta": {"effective_coordination_number": 5.24, "oxygen_bond_angstrom": 1.961, "share_of_its_oxygens_on_Si": 0.24, "share_of_its_oxygens_on_Hf": 0.67}}, "Si_O_Si_bridges": 43, "oxygens_on_one_Si": 11, "O_O_bonds": 0}, "structure_from_the_learned_potentials": {"cell_angstrom": [10.5, 10.5, 30.0], "elements": "Si Si Si O O Si O Si O O O O O Si O Si O Si O O O Si O O Si O O O O O Si Si Si O Si Si O Si O O O O Si O Si O O O O O Si Si O O O Si Si O O O Si O O Si O O O O O O O O O O Hf O Hf Hf Hf O O Hf O O O O O O Hf Hf O Hf Hf O O Hf Hf O O Hf Hf Hf O O O Hf O Hf O Hf Hf O O O O O Hf O O Hf O O O O O O O O O O Hf O O O O O Hf O O Hf O O O Hf O O O O O Ta La O La Ta La O Ta O O O O O O O La O O Ta", "tags": "011111111000010101011101111100100011001111100111110000000001000010010111211122221121122112212122121221212111221211121122111121211211222121222221111111111111111111111111", "positions_angstrom": [[6.223, 4.49, 6.77], [6.018, 4.446, 9.887], [8.262, 2.513, 10.856], [3.775, 2.944, 12.756], [8.151, 5.55, 13.03], [1.312, 5.721, 11.087], [0.916, 4.79, 9.831], [8.944, 6.59, 12.148], [0.01, 5.999, 12.058], [4.187, 0.811, 6.119], [7.568, 8.087, 6.221], [6.368, 3.982, 8.297], [7.666, 4.291, 6.022], [4.362, 10.281, 14.505], [9.73, 7.758, 7.702], [2.609, 2.094, 13.495], [4.166, 2.169, 8.313], [10.073, 2.163, 13.354], [9.373, 4.705, 7.956], [8.89, 2.511, 12.336], [2.414, 0.868, 12.353], [3.617, 0.024, 11.717], [4.89, 8.663, 6.574], [9.082, 3.002, 18.548], [6.13, 1.405, 16.249], [6.173, 6.032, 10.249], [8.435, 6.994, 10.644], [6.683, 9.005, 10.72], [3.679, 10.112, 8.412], [10.27, 10.38, 7.429], [7.226, 10.229, 9.714], [9.988, 9.17, 8.443], [6.169, 7.696, 7.03], [6.127, 0.39, 8.594], [6.945, 7.461, 10.119], [4.005, 4.397, 12.072], [9.416, 6.224, 5.672], [9.2, 7.764, 6.167], [9.458, 3.049, 9.941], [2.47, 5.077, 12.025], [4.571, 10.02, 12.916], [0.666, 9.002, 11.866], [1.582, 8.67, 10.553], [8.571, 9.499, 9.12], [10.389, 3.931, 8.968], [8.88, 8.076, 12.91], [7.764, 1.004, 10.556], [7.032, 3.546, 10.777], [1.835, 7.084, 10.458], [5.778, 0.323, 15.072], [9.216, 4.729, 6.326], [3.746, 9.859, 6.792], [6.428, 7.874, 8.653], [5.076, 3.48, 6.164], [2.205, 9.547, 6.252], [0.645, 10.102, 6.096], [0.906, 2.618, 6.427], [0.977, 9.071, 9.063], [0.717, 1.18, 5.624], [4.533, 4.173, 10.523], [3.995, 2.358, 6.693], [5.842, 6.102, 6.731], [2.51, 2.918, 6.301], [4.596, 0.791, 9.075], [4.504, 0.895, 10.662], [0.59, 2.769, 8.047], [10.373, 3.712, 5.75], [3.02, 9.311, 10.847], [10.183, 8.895, 5.401], [9.506, 9.506, 15.372], [9.682, 2.982, 14.709], [4.978, 5.201, 13.045], [9.672, 4.646, 22.777], [2.805, 0.793, 18.979], [4.396, 4.753, 19.288], [8.061, 7.086, 15.635], [0.923, 0.511, 23.07], [6.172, 8.42, 24.167], [2.668, 3.173, 24.169], [6.172, 9.894, 22.778], [5.624, 6.364, 18.857], [9.721, 1.964, 20.356], [6.171, 1.921, 22.584], [0.935, 0.812, 20.902], [2.951, 8.752, 18.792], [4.42, 1.877, 24.542], [0.922, 1.882, 24.542], [3.808, 9.027, 15.29], [6.195, 2.254, 20.548], [9.671, 3.175, 24.169], [2.673, 9.896, 22.783], [9.718, 7.178, 20.483], [6.168, 3.172, 24.169], [2.216, 5.436, 16.442], [0.922, 7.13, 24.543], [9.675, 8.424, 24.171], [4.455, 10.061, 19.421], [2.672, 1.924, 22.584], [3.044, 3.453, 18.255], [4.421, 0.51, 23.069], [4.419, 5.758, 23.062], [7.774, 10.057, 18.985], [6.175, 7.17, 22.58], [4.353, 6.002, 20.955], [7.917, 1.877, 24.54], [1.174, 9.954, 18.642], [1.475, 0.736, 16.853], [2.545, 2.163, 20.454], [7.922, 7.127, 24.536], [0.921, 5.763, 23.066], [6.143, 7.444, 20.477], [0.918, 4.324, 24.596], [8.592, 8.358, 17.84], [4.29, 3.285, 20.666], [0.858, 3.196, 16.943], [4.42, 4.318, 24.59], [1.098, 4.786, 18.09], [0.977, 6.193, 21.044], [9.678, 1.926, 22.585], [2.672, 8.422, 24.169], [10.327, 5.946, 16.697], [6.228, 3.778, 19.14], [6.049, 8.811, 18.612], [8.012, 0.72, 20.807], [7.92, 4.319, 24.591], [7.824, 5.945, 20.767], [9.674, 9.896, 22.782], [4.596, 1.626, 16.931], [0.915, 3.249, 19.952], [6.171, 4.644, 22.777], [2.592, 7.372, 20.461], [9.756, 0.387, 18.804], [4.423, 7.125, 24.536], [2.67, 7.173, 22.582], [9.682, 7.176, 22.583], [4.37, 0.791, 21.015], [7.92, 5.758, 23.064], [0.716, 8.516, 20.1], [2.668, 4.646, 22.78], [7.921, 0.508, 23.069], [4.424, 9.567, 24.594], [7.92, 9.568, 24.595], [0.924, 9.572, 24.599], [6.785, 7.159, 17.239], [9.847, 5.583, 19.198], [6.091, 0.781, 19.215], [2.665, 5.994, 18.959], [4.467, 8.573, 20.788], [10.196, 0.566, 13.546], [9.737, 7.754, 16.334], [0.835, 4.85, 14.729], [7.973, 8.483, 20.398], [3.17, 7.444, 16.655], [8.142, 4.52, 19.201], [6.602, 4.955, 14.594], [5.354, 6.552, 16.083], [2.709, 2.167, 16.678], [0.541, 7.652, 14.607], [7.362, 0.637, 17.111], [6.753, 2.782, 15.709], [7.629, 5.386, 17.62], [3.222, 0.992, 14.681], [2.557, 3.128, 15.024], [1.078, 2.765, 13.098], [9.512, 1.547, 16.497], [0.78, 8.55, 17.302], [8.054, 3.255, 20.8], [10.255, 9.094, 13.605]]}, "structure_after_r2SCAN": {"cell_angstrom": [10.5, 10.5, 30.0], "elements": "Si Si Si O O Si O Si O O O O O Si O Si O Si O O O Si O O Si O O O O O Si Si Si O Si Si O Si O O O O Si O Si O O O O O Si Si O O O Si Si O O O Si O O Si O O O O O O O O O O Hf O Hf Hf Hf O O Hf O O O O O O Hf Hf O Hf Hf O O Hf Hf O O Hf Hf Hf O O O Hf O Hf O Hf Hf O O O O O Hf O O Hf O O O O O O O O O O Hf O O O O O Hf O O Hf O O O Hf O O O O O Ta La O La Ta La O Ta O O O O O O O La O O Ta", "tags": "011111111000010101011101111100100011001111100111110000000001000010010111211122221121122112212122121221212111221211121122111121211211222121222221111111111111111111111111", "positions_angstrom": [[6.223, 4.49, 6.77], [5.95, 4.448, 9.862], [8.195, 2.53, 10.788], [3.747, 3.008, 12.812], [8.276, 5.657, 13.206], [1.314, 5.748, 11.038], [0.916, 4.826, 9.789], [8.943, 6.638, 12.161], [0.006, 6.036, 12.004], [4.187, 0.811, 6.119], [7.568, 8.087, 6.221], [6.368, 3.982, 8.297], [7.666, 4.291, 6.022], [4.267, 10.585, 14.594], [9.73, 7.758, 7.702], [2.47, 2.181, 13.404], [4.166, 2.169, 8.313], [10.032, 2.312, 13.203], [9.373, 4.705, 7.956], [8.754, 2.51, 12.284], [2.399, 0.971, 12.232], [3.598, 0.034, 11.745], [4.89, 8.663, 6.574], [8.595, 3.701, 18.22], [5.741, 1.937, 16.127], [6.08, 6.036, 10.219], [8.348, 6.937, 10.676], [6.664, 9.001, 10.721], [3.679, 10.112, 8.412], [10.27, 10.38, 7.429], [7.216, 10.216, 9.699], [9.988, 9.17, 8.443], [6.169, 7.696, 7.03], [6.127, 0.39, 8.594], [6.882, 7.45, 10.129], [3.97, 4.414, 12.04], [9.416, 6.224, 5.672], [9.2, 7.764, 6.167], [9.438, 3.082, 9.945], [2.438, 5.1, 12.0], [4.343, 9.963, 13.08], [0.598, 9.16, 11.723], [1.593, 8.709, 10.527], [8.571, 9.499, 9.12], [10.389, 3.931, 8.968], [8.966, 8.107, 12.871], [7.744, 1.013, 10.501], [6.968, 3.558, 10.741], [1.85, 7.122, 10.467], [5.484, 1.14, 14.732], [9.216, 4.729, 6.326], [3.746, 9.859, 6.792], [6.428, 7.874, 8.653], [5.076, 3.48, 6.164], [2.205, 9.547, 6.252], [0.645, 10.102, 6.096], [0.906, 2.618, 6.427], [0.977, 9.071, 9.063], [0.717, 1.18, 5.624], [4.464, 4.152, 10.488], [3.995, 2.358, 6.693], [5.842, 6.102, 6.731], [2.51, 2.918, 6.301], [4.596, 0.791, 9.075], [4.552, 0.835, 10.682], [0.59, 2.769, 8.047], [10.373, 3.712, 5.75], [3.033, 9.303, 10.881], [10.183, 8.895, 5.401], [9.19, 9.624, 15.104], [9.63, 3.224, 14.486], [4.95, 5.326, 12.899], [9.11, 5.318, 22.44], [2.247, 1.439, 18.586], [3.852, 5.407, 18.968], [7.309, 7.835, 15.457], [0.362, 1.183, 22.733], [5.61, 9.092, 23.83], [2.106, 3.845, 23.832], [5.61, 10.565, 22.441], [5.014, 7.051, 18.528], [9.2, 2.669, 20.049], [5.61, 2.593, 22.247], [0.418, 1.49, 20.55], [2.402, 9.381, 18.466], [3.858, 2.548, 24.205], [0.36, 2.553, 24.205], [4.322, 9.49, 15.78], [5.684, 2.977, 20.236], [9.11, 3.847, 23.832], [2.112, 10.568, 22.446], [9.133, 7.848, 20.086], [5.607, 3.844, 23.832], [1.736, 5.889, 16.231], [0.36, 7.801, 24.206], [9.113, 9.096, 23.834], [3.928, 10.701, 19.069], [2.11, 2.596, 22.247], [2.549, 3.961, 18.104], [3.86, 1.181, 22.732], [3.858, 6.43, 22.725], [7.263, 10.67, 18.864], [5.613, 7.842, 22.243], [3.794, 6.671, 20.626], [7.356, 2.549, 24.203], [0.62, 10.529, 18.384], [0.885, 1.115, 16.576], [2.064, 2.831, 20.113], [7.361, 7.798, 24.199], [0.359, 6.435, 22.729], [5.577, 8.113, 20.152], [0.356, 4.995, 24.259], [8.139, 8.696, 17.909], [3.794, 3.983, 20.416], [0.471, 3.614, 16.781], [3.859, 4.99, 24.253], [0.563, 5.315, 17.837], [0.387, 6.845, 20.703], [9.116, 2.598, 22.248], [2.111, 9.094, 23.832], [9.758, 6.377, 16.18], [5.678, 4.45, 18.792], [5.55, 9.474, 18.431], [7.511, 1.421, 20.547], [7.358, 4.991, 24.254], [7.273, 6.609, 20.358], [9.112, 10.568, 22.445], [4.206, 2.088, 16.797], [0.386, 3.933, 19.68], [5.609, 5.315, 22.44], [2.02, 8.001, 20.138], [9.212, 1.005, 18.554], [3.862, 7.796, 24.199], [2.109, 7.845, 22.245], [9.121, 7.847, 22.246], [3.734, 1.444, 20.651], [7.359, 6.43, 22.728], [0.18, 9.183, 19.883], [2.107, 5.318, 22.444], [7.36, 1.18, 22.732], [3.862, 10.238, 24.257], [7.359, 10.24, 24.258], [0.362, 10.244, 24.262], [5.852, 7.924, 16.791], [9.326, 6.237, 18.807], [5.603, 1.423, 19.015], [2.07, 6.591, 18.659], [3.894, 9.252, 20.469], [10.24, 0.752, 13.512], [9.074, 8.172, 16.315], [0.589, 5.114, 14.426], [7.387, 9.18, 20.297], [2.465, 8.032, 16.297], [7.574, 5.242, 18.801], [6.376, 5.383, 14.615], [4.626, 6.77, 15.84], [2.216, 2.519, 16.618], [0.906, 8.235, 14.452], [6.882, 1.0, 16.912], [6.569, 3.282, 15.809], [6.994, 6.134, 17.294], [2.867, 1.007, 14.65], [2.264, 3.286, 14.881], [1.006, 2.883, 12.835], [8.962, 2.138, 16.339], [0.186, 8.947, 17.172], [7.518, 3.948, 20.442], [10.268, 9.322, 13.47]]}, "run_times": ["melt and quench of 2 cells with the learned potential PET-MAD, 64 runs (168 atoms): 2,310 to 6,753 s each on 4 vCPUs (AMD EPYC, Intel Xeon).", "r²SCAN relaxation, 128 runs (168 atoms): 128 to 709 s each on 16 vCPUs (AMD EPYC, Intel Xeon).", "HSE06 single point, 4 runs (168 atoms): 451 to 754 s each on 16 vCPUs (AMD EPYC)."]}